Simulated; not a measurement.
{"formula": "V2Mo6Al", "space_group": "C2/m", "property": "optical response and colour of a metal", "method": {"name": "r²SCAN", "program": "dft", "known_error": "In our tests on 21 metals, its reflectance near 633 nm missed the measured one by 4 percentage points in the median, but by 19 to 28 in copper, TiN and AuAl₂, and in an earlier test by 38 in VN."}, "notes": ["The spectrum is that of independent particles, without local fields or spin–orbit coupling. The free electrons' damping isn't calculated, but taken as 0.1 eV. The transitions between bands are smeared by 0.1 eV, and their lifetimes, which would smooth peaks and dips, are left out.", "A reflectance is a flat surface's at normal incidence, and the colour is that of its mirror reflection in daylight. They and ε are means over polarisations. The film is free-standing and has that mean ε, and the sunlight is AM1.5G. The sphere is far smaller than the wavelength, and a value for a range is a mean over photon energy. The dip is the lowest clear local minimum from 390 to 750 nm, and its place is only rough.", "The lowest plasmon is taken as the first energy at which ε₁ rises through zero with an ε₂ under 2, or under 5 if that zero is sharp. The strongest peak of energy loss can lie far higher. Over 8 eV ε₁ often grazes zero, so the plasmon can be many eV wide, and another zero could have counted. Its energy hasn't been tested against measurement."], "structure": {"cell": {"a": 12.958, "b": 4.369, "c": 5.114, "beta": 111.21}, "sites": [["V", "4i", 0.1121, 0, 0.5755], ["Mo", "4i", 0.2225, 0, 0.1163], ["Mo", "4i", 0.3355, 0, 0.672], ["Mo", "4i", 0.4445, 0, 0.2313], ["Al", "2a", 0, 0, 0]], "relaxed_in": "r²SCAN", "starting_structure": "a calculated one from the Alexandria database"}, "values": {"unscreened_plasma_energy_of_free_electrons_eV": 3.36, "least_unscreened_plasma_energy_over_polarisations_eV": 2.89, "polarisation_of_plasmon_and_onset": "in the direction in which the crystal conducts best", "lowest_plasmon_eV": 15.96, "interband_onset_eV": null, "reflectance_percent": {"450 nm": 59, "550 nm": 61, "633 nm": 63, "650 nm": 63}, "permittivity_at_633_nm": {"ε1": -1.4, "ε2": 35}, "dip_in_reflectance": {"wavelength_nm": 420, "reflectance_percent": 58}, "interband_ε2": {"0.5 eV": 111, "0.75 eV": 84, "1 eV": 66, "1.25 eV": 55, "1.5 eV": 44, "2 eV": 34, "3 eV": 26, "5 eV": 14}, "plasmonic_quality_−ε1/ε2_at_633_nm": 0.04, "colour_CIELAB": {"L*": 82, "a*": 1, "b*": 2, "C*": 2}, "sunlight_absorbed_by_an_opaque_piece_percent": 35, "daylight_through_a_10_nm_film_percent": 13, "width_of_hyperbolic_range_eV": 0.0, "absorption_of_a_small_sphere_in_water_um2_per_um3": {"400 to 700 nm": 8.9, "700 to 1350 nm": 3.0}, "mean_interband_ε2_from_800_to_2500_nm": 69}, "ground_state": {"method": "r²SCAN", "program": "dft", "energy_above_hull_meV_per_atom": 92, "magnetic_order": "none"}, "notes_on_the_results": {"notes": ["The free electrons' plasma energy is 3.36 eV (3.7 at 17° from c, 3.5 at 38° from a and 2.9 along b). The plasmon is given for light polarised in the direction in which the crystal conducts best. That polarisation's ε₁ first rises through zero at 0.58 eV, but with an ε₂ of 112 that is too damped to count as a plasmon. The lowest zero that is sharp, or has little loss, is the plasmon at 15.96 eV.", "For light polarised in the direction in which the crystal conducts best, the ε₂ of the transitions between bands is already over 1 at 0.3 eV, the lowest energy that is looked at, so no onset is given. A clear window, in which it stays under 1 just above the plasmon, is looked for only where the plasmon lies under 5 eV.", "At 633 nm, by axis, ε is −4.1 + 37i along b, −3.4 + 33i at 11° from a and 3.4 + 35i at 10° from c. Depending on the polarisation, the reflectance runs from 61 to 65%, a contrast of 4 points.", "The absorption of a small sphere of it in water has no strong, clear peak between 0.5 and 5 eV, but rises to 31 μm² per μm³ by 5 eV. The sphere's plasmon needs ε₁ near −3.5 and a small ε₂.", "From 1.35 eV to 3.35 eV, ε₁ is negative for one polarisation and positive for another, and that is the widest of several such stretches. But to count as hyperbolic it has to be larger in size than ε₂ in both, and no such range is 0.05 eV wide. Within that stretch it comes nearest at 1.86 eV, where ε is −4.4 + 41i along b and 3.8 + 35i nearly perpendicular to the ab plane."]}, "run_times": {"this_property": ["r²SCAN single point with independent-particle optics (9 atoms, 480 k-points, 240-point k-mesh for the optics, 140 bands, k·p interpolation between the k-points): 4.1 min on 4 vCPUs (Intel Xeon)."]}}